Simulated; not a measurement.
{"formula": "Cs6Au3H2Cl", "space_group": "C2/m", "property": "Mössbauer parameters", "of": {"nucleus": "197Au"}, "method": {"name": "r²SCAN+rVV10", "program": "dft", "known_error": "Those of linear gold(I) were 11 to 38% too small, and those of square-planar gold(III) up to 1.9 mm/s off, most of all where the measured one is near zero."}, "notes": ["Spin–orbit coupling is left out, which can move the gradients at and beside Au. In our tests it moved some heavy elements' by next to nothing, and Bi's in Bi₂Se₃ by over half.", "The line was fitted to shifts from −1.47 to +2.45 mm/s, so one outside that range may be further off.", "The remaining notes are on the crystal's structure and ground state.", "In our tests on compounds of Rh, Ir, Pd, Pt or Au with oxygen or a halogen, the gap in r²SCAN+rVV10 was typically 30 to 50% narrower than HSE06's, which may itself be too wide."], "values": {"sites": {"Au1": {"isomer_shift_mm_per_s": null, "quadrupole_splitting_mm_per_s": 0.34, "Vzz_1e21_V_per_m2": 3.07, "asymmetry": 0.59, "Vzz_axis": "at 53° to its shortest bond (to Cs)"}, "Au2": {"isomer_shift_mm_per_s": null, "quadrupole_splitting_mm_per_s": 0.23, "Vzz_1e21_V_per_m2": 2.17, "asymmetry": 0.27, "Vzz_axis": "at 56° to its shortest bond (to Cs)"}}}, "structure": {"cell": {"a": 21.196, "b": 4.805, "c": 9.763, "beta": 105.16}, "sites": [["Cs", "4i", 0.167, 0, 0.6023], ["Cs", "4i", 0.1739, 0, 0.0622], ["Cs", "4i", 0.4869, 0, 0.2491], ["Au", "2a", 0, 0, 0], ["Au", "4i", 0.3395, 0, 0.675], ["H", "4i", 0.3292, 0, 0.1647], ["Cl", "2c", 0, 0, 0.5]], "relaxed_in": "r²SCAN+rVV10", "starting_structure": "a calculated one from the Alexandria database"}, "ground_state": {"method": "r²SCAN+rVV10", "program": "dft", "energy_above_hull_meV_per_atom": 75, "magnetic_order": "none"}, "notes_on_the_results": {"notes": ["The parameters are for atoms at rest. Velocities are for the γ ray of 77.3 keV. The splitting has the sign of eQVzz, for the ground level's tabulated quadrupole moment Q of +547 mb (Stone, IAEA, INDC(NDS)-0833, 2021). A site's number counts its element's sites in the structure's order.", "At Au1 the isomer shift comes out as +9.12 mm/s.", "At Au2 the isomer shift comes out as +8.76 mm/s.", "By Löwdin's projections in the DFT code, Au1's d orbitals hold 9.81 electrons, and dxy + dx²−y² − (dxz + dyz)/2 − dz² is +0.01, with z along the axis of Vzz; Au2's d orbitals hold 9.82 electrons, and dxy + dx²−y² − (dxz + dyz)/2 − dz² is +0.01, with z along the axis of Vzz. These counts move charge from anions to cations, so they compare only between sites with like neighbours, and to about 0.03 electron. A positive imbalance makes Vzz more positive, but uneven p orbitals, which aren't counted, often outweigh it.", "The isomer shift is against a source in Pt, from the density at the nucleus by a straight line that is fitted to the measured shifts of 12 sites. It misses those by nearly a fifth of their range, so the shift isn't given as a value."]}, "run_times": {"this_property": ["r²SCAN+rVV10 single point with electric field gradients (12 atoms, 96 k-points): 52 s on 4 vCPUs (Intel Xeon).", "r²SCAN+rVV10 single point (12 atoms, 96 k-points): 27 s on 16 vCPUs (Intel Xeon).", "Together these used 11 vCPU-minutes."]}}